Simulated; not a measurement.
{"title": "On bare CaO(100), Ga(CH₃)₃ converts the oxide: one Ca atom leaves with CH₃ ligands, and the rest of the reagent stays", "sort": "conversion", "process": "A model of a step in thermal atomic layer etching. Materials and reagents are varied systematically, so this pair needn't be a known or workable etch.", "surface": "bare CaO(100). The reacting atom is one of the top Ca atoms, chosen for its low coordination. It starts with 5 O as neighbours.", "notation": "Each energy is that of its equation's right side less the left, so it's negative where energy is released. What isn't in square brackets is a gas.", "series": [{"series": "On oxides, Ga(CH₃)₃ converts the oxide: a metal atom leaves with CH₃ ligands, and the rest of the reagent stays", "what_changes": "the surface", "here": "bare CaO(100)"}, {"series": "On the (100) face of a rock-salt oxide, Ga(CH₃)₃ converts the oxide: a metal atom leaves with CH₃ ligands, and the rest of the reagent stays", "what_changes": "the compound", "here": "CaO"}, {"series": "On bare CaO(100), a reagent converts the oxide: one Ca atom leaves with CH₃ ligands, and the rest of the reagent stays", "what_changes": "the reagent", "here": "Ga(CH₃)₃"}, {"series": "On bare CaO(100), M(CH₃)₃ converts the oxide: one Ca atom leaves with CH₃ ligands, and the rest of the reagent stays", "what_changes": "the central atom M", "here": "Ga"}], "method": {"slab": "The slab was cut from the crystal, at r²SCAN+rVV10's lattice, as a stoichiometric and nonpolar one whose ending the learned potential PET-MAD chose. Both its sides were relaxed in r²SCAN+rVV10 before its lowest atoms were held. For this record DFT relaxed all but the 24 held atoms of the slab's 96 (Ca₄₈O₄₈), in a periodic cell of 12.19 by 12.19 Å at 67° (1.37 nm²) that is 27.5 Å high.", "dft": "Plane-wave PAW DFT in our DFT code, with a cutoff of 570 eV (around which the plane waves fade out), the Γ point alone, Gaussian smearing of 0.02 eV and a dipole correction. Each gas is one molecule in a box, at the same cutoff. Structures were converged on r²SCAN+rVV10's own forces, to 0.03 eV/Å unless a doubt says otherwise, by our optimiser, in which a learned potential only chooses the next point. Each energy is then a single point with a search for lower electronic states, magnetic ones included. The values in HSE06-D3(BJ), rev-vdW-DF2, RPBE and ωB97M-V are such single points on r²SCAN+rVV10's structures, and not those methods' own minima or saddles. RPBE has no dispersion term, so can put a state that dispersion binds, as it does a large adsorbed molecule, far too high.", "search": "Each changed surface was searched with the potential PET-MAD-S 1.6, learned from r²SCAN without spin, with D3(BJ) added, in 432 relaxations from random starts, short hot dynamics, ligands placed anew and hops of anions. Only forms in which every ligand is whole and bonded to some metal atom or the new centre, and no other metal atom has moved by over 1.6 Å, were counted. Those counts include a deeper search, from new starts and with more moves of anions, for the surface with 1 Ga in place of its Ca atom, and 1 CH₃ adsorbed. Molecules' shapes and spins were searched with the learned potential OrbMol-v2. DFT relaxed the lowest one or few of each, and its own lowest is given. A lower form may exist."}, "known_errors": ["This sort of step hasn't been checked against measurements on surfaces.", "A search with twice the effort and another seed led DFT to a form of one of the changed surfaces over 0.1 eV lower in 11 of 46 repeated cases (by up to 1.33 eV). Those repeats were made without any deeper search. On halides, slabs with 1.5 to 2.1 times the atoms changed 12 cases' energies by 0.076 eV on average (2.1% of their mean size), and by at most 0.22. VASP, on the same structures and where it found the same total moments, changed 26 cases' energies by 0.035 eV on average (1.3% of their mean size), and by at most 0.18. A finer k-mesh changed 24 cases' energies by 0.007 eV on average (0.2% of their mean size), and by at most 0.08.", "With two or more ligands on the atom, one search alone can miss a far lower form. ", "Molecules and crystals passed our check of the changes between like cases, against measured or tabulated enthalpies, which include the vibrations that these energies lack. r²SCAN+rVV10's mean errors, with their shares of the enthalpies' mean size, were 0.17 eV (5%) for 19 sublimations of halides, 0.10 eV (9%) for 13 gaseous dimers and adducts, 0.31 eV (33%) for 9 gas reactions that each exchange two to four F for Cl (half of it from InF₃ alone) and 0.33 eV (35%) for 4 reactions that form gaseous acetylacetonates. In the first two groups its values mostly lie above the enthalpies. On r²SCAN+rVV10's structures the four shares were 4, 8, 50 and 52% in HSE06-D3(BJ); 11, 10, 39 and 46% in rev-vdW-DF2; 43, 42, 41 and 53% in RPBE; 4, 5, 35 and 24% in ωB97M-V.", "Energies are electronic ones, extrapolated to no smearing, with no zero-point, thermal or entropy terms and no spin–orbit coupling. They hold for this slab and coverage, and the slab's size wasn't varied for this case.", "These are differences between minima. No barrier was calculated, nor any decomposition of the ligands, and each gas is the one written molecule, though some would condense or form larger ones.", "A conversion counts from the free reagent and the bare surface, so it includes the binding of all that stays. The merely adsorbed reagent may lie far lower, so a negative value doesn't show that the oxide is etched."], "values": [{"quantity": "energy of the conversion", "definition": "[the starting surface] + Ga(CH₃)₃ → [the surface with 1 Ga in place of its Ca atom, and 1 CH₃ adsorbed] + Ca(CH₃)₂", "eV": {"r²SCAN+rVV10": 4.22, "HSE06-D3(BJ)": 4.24, "rev-vdW-DF2": 4.19, "RPBE": 4.22, "ωB97M-V": 4.26}, "agreement": "The 4 methods with dispersion agree on the sign, and span 0.07 eV, or 2% of r²SCAN+rVV10's value. RPBE, without dispersion, has the same sign as r²SCAN+rVV10."}], "states": {"about": "All of these are r²SCAN+rVV10's, unless a key names another method. An atom's number is its place in the cell, and a bonded neighbour is any atom within about 1.3 times the sum of the covalent radii. A slab's gap and edges are those of the whole thin slab at its k-points, surface states and underside included, so they aren't the material's own. Where a molecule has no bound empty level, its LUMO is a state of its box. The dipole is the whole cell's, and is positive where its positive end is on top. Numbers differ from state to state. Positions are those of the reacting atom, its ligands and their bonded neighbours, or of the atoms around a vacancy, with the vacuum along +z.", "each": [{"state": "the starting surface", "formula": "Ca₄₈O₄₈", "bonded_neighbours_Å": {"Ca41": "O55 2.35, O77 2.39, O81 2.39, O76 2.39, O79 2.39"}, "bonds_that_tie_it_to_the_surface_Å": {"Ca41": [2.35, 2.39, 2.39, 2.39, 2.39]}, "bader_charges_e": {"Ca41": 1.54}, "gap_eV": {"r²SCAN+rVV10": 3.33, "HSE06-D3(BJ)": 4.01}, "band_edges_from_the_vacuum_eV": {"r²SCAN+rVV10": {"highest_filled": -4.25, "lowest_empty": -0.92}, "HSE06-D3(BJ)": {"highest_filled": -4.85, "lowest_empty": -0.83}}, "dipole_e_Å": 0.01, "positions_Å": "Ca41 8.44 5.63 13.12; O55 8.44 5.63 10.77; O76 10.78 5.16 13.09; O77 8.91 7.97 13.09; O79 7.97 3.28 13.09; O81 6.09 6.09 13.09"}, {"state": "Ga(CH₃)₃", "formula": "GaC₃H₉", "bonded_neighbours_Å": {"Ga1": "C2 1.96, C10 1.96, C6 1.96"}, "bader_charges_e": {"Ga1": 1.31, "C10": -0.41}}, {"state": "the surface with 1 Ga in place of its Ca atom, and 1 CH₃ adsorbed", "formula": "Ca₄₇GaCH₃O₄₈", "other_starts_relaxed_by_dft_lie_higher_by_eV": [0.36], "bonded_neighbours_Å": {"Ga96": "O78 1.97, O75 1.97, O54 1.98, C97 1.98"}, "bonds_that_tie_it_to_the_surface_Å": {"Ga96": [1.97, 1.97, 1.98]}, "ligands'_bonds_to_metal_atoms_Å": ["CH₃: C97–Ga96 1.98"], "bader_charges_e": {"Ga96": 1.64, "C97": -0.37, "sum over the ligands": -0.46}, "gap_eV": {"r²SCAN+rVV10": 3.23, "HSE06-D3(BJ)": 3.89}, "band_edges_from_the_vacuum_eV": {"r²SCAN+rVV10": {"highest_filled": -4.46, "lowest_empty": -1.23}, "HSE06-D3(BJ)": {"highest_filled": -5.07, "lowest_empty": -1.18}}, "dipole_e_Å": -0.26, "positions_Å": "O54 8.46 5.58 11.10; O75 10.67 5.09 13.02; O78 8.07 3.35 13.02; Ga96 8.71 5.21 13.03; C97 8.31 5.79 14.88; H98 8.61 6.82 15.04; H99 7.25 5.68 15.11; H100 8.89 5.14 15.55"}, {"state": "Ca(CH₃)₂", "formula": "CaC₂H₆", "bonded_neighbours_Å": {"Ca1": "C6 2.37, C2 2.37"}, "bader_charges_e": {"Ca1": 1.51, "C2": -0.58, "C6": -0.58}, "homo_lumo_gap_eV": {"r²SCAN+rVV10": 2.66, "HSE06-D3(BJ)": 3.04}, "positions_Å": "Ca1 7.91 9.30 9.11; C2 8.37 10.82 7.35; H3 7.47 11.32 6.96; H4 9.08 11.63 7.57; H5 8.79 10.28 6.50; C6 7.64 6.96 8.81; H7 8.58 6.40 8.89; H8 6.93 6.45 9.48; H9 7.27 6.76 7.79"}]}, "run_times": ["r²SCAN+rVV10 relaxation in our DFT code, with the learned potential PET-MAD choosing the steps, 3 runs (96 to 100 atoms): 33 to 55 s each on 16 vCPUs (AMD EPYC).", "r²SCAN+rVV10 single point in our DFT code, with a search for lower electronic states, 3 runs (96 to 100 atoms): 51 to 78 s each on 16 vCPUs (AMD EPYC).", "search for low forms with the learned potential PET-MAD and D3(BJ), 4 runs (97 to 100 atoms): 978 to 1,766 s each on 16 vCPUs (AMD EPYC, Intel Xeon).", "search for low forms with the learned potential PET-MAD and D3(BJ) (96 atoms): 1,881 s on 32 vCPUs (AMD EPYC).", "rev-vdW-DF2 single point in our DFT code, with a search for lower electronic states, 2 runs (96 to 100 atoms): 46 to 99 s each on 16 vCPUs (AMD EPYC, AMD EPYC 9755).", "RPBE single point in our DFT code, with a search for lower electronic states, 2 runs (96 to 100 atoms): 28 to 36 s each on 16 vCPUs (AMD EPYC).", "HSE06-D3(BJ) single point in our DFT code, with a search for lower electronic states (96 atoms): 23 s on one H200.", "ωB97M-V single point in our DFT code, with a search for lower electronic states (96 atoms): 26 s on one H200.", "search for a molecule's low forms with the learned potential OrbMol-v2, 2 runs (9 to 13 atoms): 21 to 24 s each on 8 vCPUs (AMD EPYC).", "r²SCAN+rVV10 relaxation of a molecule in our DFT code, with the learned potential OrbMol-v2 choosing the steps, 2 runs (9 to 13 atoms): 18 to 22 s each on 16 vCPUs (AMD EPYC).", "r²SCAN+rVV10 single point of a molecule in our DFT code, with a search for lower electronic states, 2 runs (9 to 13 atoms): 48 to 51 s each on 8 vCPUs (AMD EPYC).", "rev-vdW-DF2 single point of a molecule in our DFT code, with a search for lower electronic states, 2 runs (9 to 13 atoms): 28 to 31 s each on 8 vCPUs (AMD EPYC).", "RPBE single point of a molecule in our DFT code, with a search for lower electronic states, 2 runs (9 to 13 atoms): 13 to 14 s each on 8 vCPUs (AMD EPYC).", "HSE06-D3(BJ) single point of a molecule in our DFT code, with a search for lower electronic states (13 atoms): 14 s on one H200.", "ωB97M-V single point of a molecule in our DFT code, with a search for lower electronic states, 2 runs (9 to 13 atoms): 19 to 24 s each on one H200.", "HSE06-D3(BJ) single point in our DFT code, with a search for lower electronic states (100 atoms): 19 s on one H100.", "ωB97M-V single point in our DFT code, with a search for lower electronic states (100 atoms): 35 s on one H100.", "HSE06-D3(BJ) single point of a molecule in our DFT code, with a search for lower electronic states (9 atoms): 37 s on 8 vCPUs (AMD EPYC).", "a run of our DFT code that needed more memory (9 atoms): 46 s on 8 vCPUs (AMD EPYC)."]}